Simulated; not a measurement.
{"formula": "KLaS2", "space_group": "R-3m", "property": "point defect", "of": {"defect": "interstitial K"}, "method": {"name": "HSE06 supercell at one k-point, with the atoms held where r²SCAN+rVV10 left them after a search in PBEsol, and corrected for its size", "program": "VASP 6.6.1, with our DFT code for the band gap and the permittivities, and pydefect 0.10.1 for the correction"}, "notes": ["Charges from +1 to −1 were calculated, in a supercell of 48 atoms whose images lie 11.5 Å apart. There, at one mean-value k-point, away from Γ, VASP relaxed six defect structures with PBEsol, and then, with r²SCAN+rVV10, the best at each charge that the defect held. A relaxation stops, often at its first step in the second functional, once it is predicted to gain under 4 meV more in the first or 8 meV in the second, and that gain is counted. One that runs out of steps may have up to 50 meV left. The size correction (after Kumagai and Oba) uses a static permittivity of 7.2 to 13.9 by axis.", "Only its likeliest places were calculated, so a lower one may have been missed. Only the nearest neighbours are listed, so longer bonds may be left out.", "The remaining notes are on the crystal's structure and ground state.", "The gap in r²SCAN+rVV10 is typically 20 to 30% too narrow, by our tests."], "caution": "Some of these results are doubtful; see the notes after them.", "structure": {"cell": {"a": 4.273, "c": 21.747}, "sites": [["K", "3a", 0, 0, 0], ["La", "3b", 0, 0, 0.5], ["S", "6c", 0, 0, 0.2374]], "relaxed_in": "r²SCAN+rVV10", "starting_structure": "a measured one from the Crystallography Open Database"}, "values": {"host_band_gap_eV": 3.49, "stable_charges": [1, 0], "transition_levels": [{"charges": "+1/0", "above_valence_band_eV": 3.42, "below_conduction_band_eV": 0.07, "kind": "shallow donor"}]}, "ground_state": {"method": "r²SCAN+rVV10", "program": "our DFT code", "energy_above_hull_meV_per_atom": 0, "magnetic_order": "none"}, "notes_on_the_results": {"notes": ["VASP then ran HSE06 on two of the defect's structures and on the perfect cell, with the atoms held. Those are the states that were stable in r²SCAN or might become so, and the hybrid hasn't tested any other charge. The valence-band top is the perfect cell's highest level, moved by r²SCAN's step from its k-point to the true top, and the gap of 3.5 eV is HSE06's by our DFT code.", "As the Fermi level rises through the gap, the defect's charge goes from +1 to 0. (+1/0) is shallow: no deeper state of its electron was found, and a hydrogen-like model with a calculated band mass of 0.67 free-electron masses binds it by roughly 0.072 eV. No negative state was found to be stable in the gap.", "Counting from the valence-band top, the study from r²SCAN+rVV10's energies, in the same gap, has (+1/0) shallow, about 0.072 eV from the conduction-band bottom by a hydrogen-like model.", "At a charge of +1, it has 4 S at 2.82 to 2.95 Å, 3 K at 2.98 Å and 1 La at 3.36 Å.", "In HSE06 some of the charge is in a band at a charge of 0, so that state is left out.", "Much of the conduction-band bottom lies on La, whose 4f levels r²SCAN+rVV10 misplaces, so the defect's levels are less sure than usual.", "These further numbers aren't settled. A state at a charge of 0 isn't counted, since some of the charge is in a band. If it is counted, then by HSE06's own states, at +1 and 0, (+1/0) lies 0.07 eV below the conduction-band bottom. The energy of so spread an electron depends on the cell. At its one k-point, the perfect crystal's lowest empty level lies 0.22 eV above the conduction-band bottom, and the electron gains up to 0.10 eV by exchange with itself.", "A shallow level's depth isn't the hybrid's own, since the model takes its mass and permittivity from the study in r²SCAN. HSE06 often makes so wide a gap too narrow, by a few tenths of an eV or, in the widest, by over 2 eV, so levels may lie further from one edge or both than is given, and one just inside the true gap may be missed."], "on_the_method": {"known_error": "This sort of defect wasn't checked systematically, but donors' levels deeper than 0.1 eV were 0.3 eV from measured ones on average, and anion vacancies' 0.5 eV."}}, "run_times": {"this_property": ["Our DFT code, r²SCAN single point, 2 runs (4 atoms): 4 s (108 k-points) and 5 s (392 k-points) on 4 vCPUs (AMD EPYC).", "Our DFT code, r²SCAN single point with band energies, 2 runs (4 atoms, 108 k-points): 5 s (bands at 68 k-points) and 6 s (bands at 8 k-points) on 4 vCPUs (AMD EPYC).", "Our DFT code, HSE06 single point with band energies (4 atoms, 108 k-points, bands at 1 k-point): 20 s on 16 vCPUs (Intel Xeon).", "Our DFT code, r²SCAN single point with band energies (4 atoms, 196 k-points, bands at 4 k-points): 5 s on 4 vCPUs (Intel Xeon).", "Our DFT code, r²SCAN DFPT Γ-point phonons, permittivity and Born charges with their ground state (4 atoms, 108 k-points, further k-points of its own for the field's response): 33 s on 4 vCPUs (Intel Xeon).", "pydefect, finite-size charge corrections, 7 runs: 2 to 3 s each on 4 vCPUs, summing to 18 s.", "Its runs, timed or not, include those on the perfect crystal, and the semilocal search for the defect's structures."]}}